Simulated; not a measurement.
{"fragment": "Ni(Me-amd)2", "formula": "NiC8H18N4", "covered_by": "C2H5*, 9 in the cell, or 5.5 a nm²", "abbreviations": {"Me-amd": "N,N'-dimethylacetamidinate, C4H9N2"}, "face": "NiAl(110)", "about": "Part of a network of reactions for the thermal atomic layer deposition of NiAl on itself. The slab was cut from the crystal at rev-vdW-DF2's lattice (a = 2.881 Å), and is 6.2 Å thick, with its lowest 50% of atoms held and Al and Ni outermost. In rev-vdW-DF2 it had the lowest surface energy of 8 endings of 5 low-index faces that aren't polar, each in its smallest cell, at chemical potentials midway between those of the film's equilibria with its two neighbouring solids. In rev-vdW-DF2's tests of this slab with Cl, CO and an adatom, a finer k-mesh than the energies' moved an energy of adsorption by up to 0.02 eV (1.2%), a wider cell (where the site was the same) by 0.01 eV (1.1%), and more held layers by 0.04 eV (2.9%), where the percentages are of those energies' mean size.", "method": "Plane-wave PAW DFT in our DFT code. rev-vdW-DF2 made the structures and vibrations, from starts that learned potentials proposed, and r²SCAN+rVV10, optB88-vdW and RPBE are single points on those structures. optB88-vdW is close kin to rev-vdW-DF2, so their agreement shows little. RPBE has no dispersion, so it binds large fragments too weakly, to the slab and to each other. A star marks what is adsorbed. Energies are electronic, with no zero-point energy unless they say so. PET-MAD ran with D3 dispersion. The slab is Al56Ni56, with its lowest 56 atoms held, in a cell of 1.64 nm² by 27.5 Å, with a dipole correction. Its k-mesh is 2×2 shifted for structures and 3×3 for energies, which are extrapolated from a Gaussian smearing of 0.2 eV. Each energy had a search for lower electronic states. rev-vdW-DF2's also tested for a magnet, and the other methods have spin only where it found one. In a bond or a structure the slab's atoms are marked (s) and the layer's (l), and z is from the slab's highest atom under the layer alone. Atoms count as bonded within 1.22 times the sum of their covalent radii plus 0.1 Å, and hollows of different stacking aren't told apart. Wavenumbers are with the slab held still, so by the reduced mass the stretch of a bond to one of its atoms is too low, by up to about half where that atom is much the lighter. The layer is held still too, so the stretch of a heavy atom's bond to one of its light atoms can be several times too low. The layer's copies are spectators, and whatever the equation names is added to them. Every structure has that same count, which stay whole on the slab but are arranged anew, and its energy is taken against the layer alone, as its own search arranged it, which needn't be the lowest way. What is added can squeeze the spectators into the rest of a small cell, which can cost more than on a wide face at this coverage. Only a metal atom that is added, bare or in a complex, may bond to spectators, and not if one of its ligands is their like. Any other bond to one counts as another species, and so as another step. Whether such a layer would form, or last at a process's temperature, isn't tested here.", "the_layer_alone_in_rev-vdW-DF2": {"copies_by_their_bonds": {"C to 1 Al": 7, "C to 1 Al and 1 Ni": 2}}, "known_errors": ["Against 9 binding energies of H, O and small molecules on Ru, Rh and Ir, derived from measurements, the mean absolute error was 0.33 eV (29% of the mean size) in rev-vdW-DF2, 0.49 (43%) in r²SCAN+rVV10, 0.33 (29%) in optB88-vdW and 0.29 (25%) in RPBE. In rev-vdW-DF2, all of them were too strong. RPBE's error is mostly that of NH₃ and two alkanes, which it binds too weakly or not at all. In rev-vdW-DF2, 7 differences between them of over 0.2 eV (0.61 on average) were 25% off, and 100% had the right sign. So rev-vdW-DF2 missed our pass mark (0.2 eV and 25%, with differences under 50% off and 85% right in sign). Trends between faces are barely tested. No measured case had a halogen, a precursor or a large ligand, or was on Mo or a compound.", "In all 26 whole reactions that were checked against tabulated enthalpies (of metal halides, carbonyls and RuO₄), all four methods put the way from the gaseous precursor to the film too far uphill, by a mean 1.6 to 1.9 eV a molecule (47% to 57% of the mean size). Their spread doesn't show this error, and how it's shared among the steps is unknown.", "That check is of clean faces. Among spectators only two values were checked, water's binding among O on Ru and CO's barrier to burning among O on Rh (with 0.44 of a layer, against the measured 0.5), and the mean absolute error was 0.18 eV (20% of the mean size) in rev-vdW-DF2, 0.33 (37%) in r²SCAN+rVV10, 0.18 (21%) in optB88-vdW and 0.27 (30%) in RPBE. These are too few for a pass.", "A lower arrangement may exist. A fragment that is no step's reactant has seldom had such a start.", "Of 161 random states and tops on covered faces, a search twice as long from another seed found one lower by over 0.1 eV for 29 (18%), by 1.12 eV at most, and only a higher one for 25. It found one for 1 of the 2 that had none.", "In 14 random cases with no spin in the narrower cells, VASP's r²SCAN+rVV10 gave the saddles' heights over their two ends within 0.008 eV of this program's on average (1.0% of their mean size), and 0.04 eV at worst."], "search": "The learned potential PET-MAD relaxed 56 starts, and then 64 changes to the lowest. The starts brought the free molecule down onto the layer or into a hole in it, or took its poses from the clean face, so a lower form may lie behind a barrier. One more had DFT's state on the clean face, held while the spectators settled. Some were set aside, as one of the slab's atoms left its site (1 start). Another learned potential relaxed the lowest again. DFT relaxed 6 of the proposed structures.", "reaction": "Ni(Me-amd)2(g) → Ni(Me-amd)2*", "its_energy_eV": {"covered": {"rev-vdW-DF2": -0.78, "r²SCAN+rVV10": -0.79, "optB88-vdW": -1.1, "RPBE": 0.45, "range": "1.55 eV, 199% of their mean size (0.32 eV without RPBE)", "signs": "differ, but only by RPBE's"}, "clean": {"rev-vdW-DF2": -3.33, "r²SCAN+rVV10": -3.45, "optB88-vdW": -3.51, "RPBE": -0.98}}, "rise_from_the_clean_face_eV": {"rev-vdW-DF2": 2.55, "r²SCAN+rVV10": 2.66, "optB88-vdW": 2.41, "RPBE": 1.43, "range": "1.23 eV, 54% of their mean size (0.25 eV without RPBE)", "signs": "agree"}, "entrance": {"about": "A rough estimate of what it costs to get through the layer. PET-MAD pressed the molecule through the layer onto the slab and lifted it off in several ways, and DFT relaxed only the highest point of the lowest one or two, with the height of its centre held and springs that keep its bonds from stretching far, which can raise it. A point whose layer then moved by over 0.8 Å is passed over, so the easiest way in may be lower. It lay 2.1 Å from the slab. That is no saddle, it includes any rearranging of the layer, and the factor has no entropy. The layer moved by up to 0.6 Å in that relaxation, so a point further in may lie higher.", "above_the_free_molecule_eV": {"rev-vdW-DF2": 1.09, "r²SCAN+rVV10": 0.41, "optB88-vdW": 0.85, "RPBE": 4.43, "range": "4.02 eV, 237% of their mean size (0.68 eV without RPBE)", "signs": "agree"}, "°C": [200, 300, 400], "log10_Boltzmann_factor": {"rev-vdW-DF2": [-11.7, -9.6, -8.2], "r²SCAN+rVV10": [-4.4, -3.6, -3.1], "optB88-vdW": [-9.0, -7.4, -6.3], "RPBE": [-47.2, -38.9, -33.2], "range": [42.8, 35.3, 30.1], "range_without_RPBE": [7.3, 6.0, 5.1]}}, "in_rev-vdW-DF2": {"bonded": "it lies clear of the slab", "bonded_on_the_clean_face": "Ni to 2 Al and 2 Ni; N to 1 Al (×4)", "bonds_to_the_slab_Å": "none, and the nearest contact is 4.64 Å", "own_bonds_Å": {"Ni1–N6": 1.89, "C2–N6": 1.43, "Ni1–C7": 2.35, "N6–C7": 1.33, "C7–C8": 1.5, "Ni1–N12": 1.9, "C7–N12": 1.34, "N12–C13": 1.44, "Ni1–N21": 1.9, "C17–N21": 1.44, "Ni1–C22": 2.31, "N21–C22": 1.34, "C22–C23": 1.5, "Ni1–N27": 1.9, "C22–N27": 1.34, "N27–C28": 1.44}, "bader_charge_e": 0.19, "bader_charges_e": {"Ni1": 0.87, "C2": 0.39, "N6": -1.14, "C7": 1.03, "C8": 0.01, "N12": -1.11, "C13": 0.37, "C17": 0.37, "N21": -1.1, "C22": 1.0, "C23": 0.01, "N27": -1.09, "C28": 0.37}, "work_function_eV": {"the_layer_alone": 4.08, "with_it": 3.87}, "wavenumbers_cm-1": "29 34 43 45 56 59 71 80 88 94 100 101 104 113 118 125 138 156 190 214 225 234 245 277 312 323 356 399 499 521 545 559 564 574 591 785 791 920 925 1003 1004 1052 1065 1071 1079 1087 1091 1112 1115 1136 1140 1189 1205 1340 1345 1370 1382 1390 1397 1412 1414 1418 1420 1424 1428 1435 1436 1443 1445 1447 1451 1490 1499 1512 1555 2873 2879 2882 2884 2940 2941 2943 2946 2947 2949 2979 2997 3001 3004 3006 3007 3045 3049", "to_the_nearest_spectators_Å": ["H5–H(l) 2.34", "Ni1–H(l) 2.42", "H10–H(l) 2.45"], "structure_Å": "Ni1 0.00 0.00 5.87; C2 0.94 2.95 5.52; H3 0.29 3.35 6.32; H4 0.47 3.21 4.55; H5 1.90 3.48 5.57; N6 1.08 1.53 5.66; C7 2.19 0.80 5.58; C8 3.60 1.29 5.50; H9 3.68 2.36 5.74; H10 4.01 1.14 4.49; H11 4.24 0.74 6.21; N12 1.81 -0.48 5.59; C13 2.68 -1.58 5.93; H14 3.65 -1.52 5.39; H15 2.21 -2.53 5.65; H16 2.90 -1.63 7.02; C17 -0.98 -2.87 5.40; H18 -1.88 -3.48 5.60; H19 -0.13 -3.39 5.87; H20 -0.81 -2.87 4.31; N21 -1.10 -1.54 5.95; C22 -2.17 -0.77 5.80; C23 -3.52 -1.19 5.30; H24 -4.32 -0.66 5.84; H25 -3.68 -2.27 5.42; H26 -3.62 -0.94 4.23; N27 -1.82 0.49 6.09; C28 -2.62 1.63 5.72; H29 -2.68 1.78 4.63; H30 -2.19 2.53 6.16; H31 -3.66 1.53 6.10; H(l) 3.46 3.99 3.90; H(l) -0.68 0.80 3.69; H(l) 5.55 -0.72 4.06"}, "notes": ["Ni(Me-amd)2* is bound differently on the clean face (Ni to 2 Al and 2 Ni; N to 1 Al (×4)), so the two faces' values are of unlike states."], "run_times": ["a search for a fragment's layers with the learned potential PET-MAD (238 atoms): 16,288 s on 16 vCPUs (Intel Xeon).", "anneals by molecular dynamics, and relaxations with a learned potential, and not DFT (175 atoms): 123 s on one shared H100.", "relaxations with a learned potential, and not DFT, 2 runs (175 to 206 atoms): 2 to 4 s each on one shared H100.", "rev-vdW-DF2 relaxation of a slab in our DFT code, 11 runs (175 to 206 atoms): 387 to 1,837 s each on 16 vCPUs (AMD EPYC, Intel Xeon).", "rev-vdW-DF2 single point on a slab in our DFT code, with a search for lower electronic states, 5 runs (175 atoms): 51 to 1,097 s each on 16 vCPUs (AMD EPYC, Intel Xeon).", "a search for a fragment's poses with the learned potential PET-MAD (143 atoms): 3,121 s on 16 vCPUs (AMD EPYC).", "a search for a fragment's poses among spectators with the learned potential PET-MAD (206 atoms): 4,348 s on 16 vCPUs (Intel Xeon).", "a search for spectators' places around a held fragment with the learned potential PET-MAD (206 atoms): 573 s on 16 vCPUs (Intel Xeon).", "r²SCAN+rVV10 single point on a slab in our DFT code, with a search for lower electronic states, 2 runs (175 atoms): 665 to 709 s each on 16 vCPUs (Intel Xeon).", "optB88-vdW single point on a slab in our DFT code, with a search for lower electronic states, 2 runs (175 atoms): 96 to 132 s each on 16 vCPUs (AMD EPYC, Intel Xeon).", "RPBE single point on a slab in our DFT code, with a search for lower electronic states, 2 runs (175 atoms): 95 to 245 s each on 16 vCPUs (Intel Xeon).", "rev-vdW-DF2 single point on a slab in our DFT code, with a search for lower electronic states, 2 runs (206 atoms): 358 to 747 s each on 32 vCPUs (Intel Xeon).", "rev-vdW-DF2 force constants of an adsorbate by finite differences in our DFT code, 6 runs (206 atoms): 872 to 2,154 s each on 16 vCPUs (AMD EPYC, Intel Xeon).", "r²SCAN+rVV10 single point on a slab in our DFT code, with a search for lower electronic states, 2 runs (206 atoms): 195 to 330 s each on 32 vCPUs (AMD EPYC).", "optB88-vdW single point on a slab in our DFT code, with a search for lower electronic states, 2 runs (206 atoms): 73 to 553 s each on 32 vCPUs (AMD EPYC, Intel Xeon).", "RPBE single point on a slab in our DFT code, with a search for lower electronic states, 2 runs (206 atoms): 67 to 249 s each on 32 vCPUs (Intel Xeon).", "rev-vdW-DF2 relaxation with a molecule's height held in our DFT code, with the learned potential PET-MAD choosing the steps, 2 runs (206 atoms): 1,395 to 1,482 s each on 16 vCPUs (AMD EPYC, Intel Xeon)."]}